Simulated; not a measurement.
{"title": "GaCl(g) → GaCl*, on InAs(111)B-2×2", "sort": "adsorption of a growth species", "process": "epitaxy on InAs from the vapour, or its doping, pretreatment or contamination", "equation": "GaCl(g) → GaCl*", "surface": "InAs(111)B-2×2: one As trimer and one rest atom in each 2×2 unit. It is clean. In the equation, * marks a group on the surface.", "molecules": ["gallium monochloride"], "series": [{"series": "adsorption of a growth species, as the reaction changes (crystal: InAs; face: (111)B-2×2; cover: none)", "what_changes": "the reaction", "here": "GaCl(g) → GaCl*"}, {"series": "adsorption of a growth species, as the crystal changes (reaction: GaCl(g) → GaCl*; face: (111)B-2×2; cover: none)", "what_changes": "the crystal", "here": "InAs"}, {"series": "adsorption of a growth species, as the face changes (reaction: GaCl(g) → GaCl*; crystal: InAs; cover: none)", "what_changes": "the face", "here": "(111)B-2×2"}], "method": {"slab": "The slab has 6 atomic layers, and was built at the bulk's r²SCAN+rVV10 lattice constants. Its lowest two layers are held, as is the underside's ending of H on three dangling bonds in four and AsH₃ on the fourth. The top's reconstruction and cover were chosen, and weren't tested against others. For this record DFT relaxed all but the 45 held atoms of the slab's 102 (In₃₆As₄₈H₁₈), in a periodic cell of 14.90 by 14.90 Å at 60° (1.92 nm²) that is 30 Å high.", "dft": "Plane-wave PAW DFT in our DFT code, with a cutoff of 510 eV (around which the plane waves fade out), a 2×2 mesh of k-points shifted from Γ by 0.5 and 0.5 of a step, Gaussian smearing of 0.02 eV and a dipole correction. Each gas is one molecule in a box, at the same cutoff. Structures were converged on r²SCAN+rVV10's own forces, to 0.03 eV/Å unless a doubt says otherwise, by our optimiser, in which a learned potential only chooses the next point. Each energy is then a single point with a search for lower electronic states, magnetic ones included. The values in HSE06-D3(BJ), rev-vdW-DF2, RPBE and ωB97M-V are such single points on r²SCAN+rVV10's structures, and not those methods' own minima or saddles. RPBE has no dispersion term, so can put a state that dispersion binds, as it does a large adsorbed molecule, far too high.", "search": "Where a state's sites or forms were searched, that was done with the potential PET-MAD (PET-MAD-S 1.6, learned from r²SCAN without spin), with D3(BJ) added. DFT relaxed the lowest few, and its lowest is given, passing over any that were seen to have split or swapped atoms. A lower form may exist."}, "known_errors": ["This sort of step hasn't been checked against measurements. Where 17 of our saddles' energies from the gas were set against experiments, mostly for small molecules on silicon and metals, r²SCAN+rVV10 was off by 0.38 eV on average (70% of their mean size), and too low in 16. On the same structures the error was 0.30 eV (55%) in rev-vdW-DF2, 0.28 eV (51%) in RPBE.", "On our structures, mostly of non-metals, VASP's single points repeated 133 of r²SCAN+rVV10's barriers to 0.008 eV on average (1% of their mean size), and 159 reaction energies to 0.012 eV (1%). A finer k-mesh moved such values by under 0.01 eV on average (under 1%), and by 0.17 eV at most.", "Energies are electronic ones, extrapolated to no smearing, with no zero-point, thermal or entropy terms and no spin–orbit coupling. They hold for this slab and coverage, and the slab's size wasn't varied for this case."], "doubts": ["Some of these results are doubtful; see the notes after them."], "values": [{"quantity": "adsorption energy", "definition": "The energy with the molecule in the lowest place that was found, less that of the surface and the molecule apart, so it's negative where it binds. No path from the gas was calculated.", "eV": {"r²SCAN+rVV10": -0.98, "HSE06-D3(BJ)": -1.07, "rev-vdW-DF2": -0.61, "RPBE": -0.18}, "agreement": "The slab's 3 methods with dispersion agree on the sign, and span 0.46 eV, or 47% of r²SCAN+rVV10's value. RPBE, without dispersion, has the same sign as r²SCAN+rVV10."}], "states": {"about": "All of these are r²SCAN+rVV10's, unless a key names another method. An atom's number is its place in the cell, and a bonded neighbour is any atom within about 1.3 times the sum of the covalent radii, which at a saddle can be a mere contact. Bader's charges are left out where their basins were doubtful, and on a slab with covalent bonds between like atoms, where their signs can mislead. Löwdin's are on another scale, and are too positive by the electrons that their orbitals miss, as their mean shows. A slab's gap and edges are those of the whole thin slab at its k-points, surface states and underside included, so they aren't the material's own. Those points omit Γ, so they can overstate even the slab's gap, and serve only to compare states. Where a molecule has no bound empty level, its LUMO is a state of its box. The dipole is the whole cell's, and is positive where its positive end is on top.", "each": [{"state": "the surface", "formula": "In₃₆As₄₈H₁₈", "forms_relaxed_by_dft": 1, "loewdin_charges_e": {"mean of all atoms": 0.03}, "gap_eV": {"r²SCAN+rVV10": 1.38, "HSE06-D3(BJ)": 1.68}, "band_edges_from_the_vacuum_eV": {"r²SCAN+rVV10": {"highest_filled": -5.44, "lowest_empty": -4.07}, "HSE06-D3(BJ)": {"highest_filled": -5.61, "lowest_empty": -3.92}}, "dipole_e_Å": -1.61}, {"state": "GaCl in the gas", "formula": "GaCl", "bonded_neighbours_Å": {"Ga1": "Cl2 2.20", "Cl2": "Ga1 2.20"}, "loewdin_charges_e": {"Ga1": 0.37, "Cl2": -0.3, "mean of all atoms": 0.04}, "homo_lumo_gap_eV": {"r²SCAN+rVV10": 4.64, "HSE06-D3(BJ)": 5.15}}, {"state": "GaCl on the surface", "formula": "GaIn₃₆As₄₈H₁₈Cl", "forms_relaxed_by_dft": 8, "bonded_neighbours_Å": {"Ga103": "Cl104 2.17, As99 2.49, As98 2.50, As10 2.84", "Cl104": "Ga103 2.17"}, "loewdin_charges_e": {"Ga103": 0.32, "Cl104": -0.28, "mean of all atoms": 0.03}, "gap_eV": {"r²SCAN+rVV10": 0.99, "HSE06-D3(BJ)": 1.35}, "band_edges_from_the_vacuum_eV": {"r²SCAN+rVV10": {"highest_filled": -5.56, "lowest_empty": -4.57}, "HSE06-D3(BJ)": {"highest_filled": -5.79, "lowest_empty": -4.43}}, "dipole_e_Å": -2.03, "positions_Å": "As10 12.27 8.37 17.56; As98 11.98 4.13 19.14; As99 8.75 6.00 19.13; Ga103 11.18 6.48 19.38; Cl104 11.74 7.47 21.23"}]}, "notes_on_the_results": {"doubts": ["With the molecule on it, the slab's own As98–As99 parted, so the adsorption energy includes that opening."]}, "run_times": ["relaxations with the learned potential PET-MAD and D3(BJ) (104 atoms): 296 s on 8 vCPUs (AMD EPYC).", "r²SCAN+rVV10 relaxation in our DFT code, with the learned potential PET-MAD choosing the steps, 9 runs (102 to 104 atoms): 135 to 627 s each on 16 vCPUs (AMD EPYC, Intel Xeon).", "r²SCAN+rVV10 single point in our DFT code, with a search for lower electronic states, 9 runs (102 to 104 atoms): 211 to 711 s each on 16 vCPUs (AMD EPYC, AMD EPYC 9755, Intel Xeon, Intel Xeon 6975P-C, Intel Xeon Platinum 8488C).", "rev-vdW-DF2 single point in our DFT code, with a search for lower electronic states, 2 runs (102 to 104 atoms): 176 to 177 s each on 16 vCPUs (AMD EPYC).", "RPBE single point in our DFT code, with a search for lower electronic states, 2 runs (102 to 104 atoms): 143 to 241 s each on 16 vCPUs (AMD EPYC, Intel Xeon 6975P-C).", "HSE06-D3(BJ) single point in our DFT code, with a search for lower electronic states, 2 runs (102 to 104 atoms): 40 to 42 s each on one H100.", "ωB97M-V single point in our DFT code, with a search for lower electronic states (102 atoms): 149 s on one H100.", "r²SCAN+rVV10 relaxation of a molecule in our DFT code, with the learned potential PET-MAD choosing the steps (2 atoms): 15 s on 8 vCPUs (AMD EPYC).", "r²SCAN+rVV10 single point of a molecule in our DFT code, with a search for lower electronic states (2 atoms): 13 s on 8 vCPUs (AMD EPYC).", "rev-vdW-DF2 single point of a molecule in our DFT code, with a search for lower electronic states (2 atoms): 8 s on 8 vCPUs (AMD EPYC).", "RPBE single point of a molecule in our DFT code, with a search for lower electronic states (2 atoms): 5 s on 8 vCPUs (AMD EPYC).", "HSE06-D3(BJ) single point of a molecule in our DFT code, with a search for lower electronic states (2 atoms): 11 s on 8 vCPUs (AMD EPYC).", "ωB97M-V single point of a molecule in our DFT code, with a search for lower electronic states (2 atoms): 25 s on 8 vCPUs (AMD EPYC)."]}